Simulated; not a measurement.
{"formula": "Ho2Be2SiO7", "space_group": "P-42_1m", "property": "relaxed structure and formation energy", "method": {"name": "r²SCAN", "program": "our DFT code", "known_error": "On compounds of trivalent lanthanides with 4f in the core in our tests, it missed measured volumes by 1.5% and five formation enthalpies by 0.1 eV per atom on average. Its competing phases and elements may have used one too. Put on one zero, their energies agreed within 0.13 meV per atom in nine of ten, but about one magnetic run in fifty ended in another state."}, "notes": ["A learned potential took the relaxation's first steps, and DFT finished it. No distortion of lower symmetry was looked for, except any that an order of spins or orbitals brings, so the crystal may be unstable against one.", "The hull is built from a list of measured and predicted phases of these elements, in the same method. Most of those were relaxed by a learned potential and then loosely by DFT, which in a few left the potential's cell as it was.", "A label such as O1 counts that element's sites, in the structure's order.", "Our list of phases has no other structure of this formula, so none was compared.", "Ho is calculated as trivalent, with its 4f electrons held in the core, so their moment and levels are left out. Its PAW file is pslibrary's, regenerated with an added f projector that was set by agreement with VASP.", "Holding 4f in the core leaves false steps in formation energy from one lanthanide to the next. In our tests against measurement, and relative to La₂O₃, the sesquioxides in plain r²SCAN are bound too weakly by 0.4 eV for each Pr, 0.25 for Nd and 0.1 for Sm, and too strongly by up to 0.1 for Tb to Er and 0.2 for Tm. Gd's and Lu's, with 4f in the valence, are 0.15 and 0.2 too weak on that scale. The steps are smaller in alloys. The energy above the hull mostly cancels these steps. A frozen 4f shell overstates the lanthanides' contraction. In our r²SCAN tests against measured cells, insulators' volumes were typically 2% too large with Pr or Nd and 1 to 2% too small with Dy to Tm, against 0.5% too large with Y, La or Lu.", "The gap in r²SCAN is usually too narrow, but the 4f levels that are left out, above all Pr's and Tb's, can really lie inside a wide gap, and make the real one narrower still."], "structure": {"cell": {"a": 7.25, "c": 4.73}, "sites": [["Ho", "4e", 0.1586, 0.6586, 0.4923], ["Be", "4e", 0.3628, 0.8628, 0.0415], ["Si", "2a", 0, 0, 0], ["O", "2c", 0, 0.5, 0.8172], ["O", "4e", 0.3585, 0.8585, 0.7079], ["O", "8f", 0.0818, 0.1623, 0.7984]], "relaxed_in": "r²SCAN", "before_relaxation": {"source": "a measured one from the Crystallography Open Database", "space_group": "P-42_1m", "cell": {"a": 7.288, "c": 4.754}, "sites": [["Ho", "4e", 0.1592, 0.6592, 0.4928], ["Be", "4e", 0.3648, 0.8648, 0.0355], ["Si", "2a", 0, 0, 0], ["O", "2c", 0, 0.5, 0.818], ["O", "4e", 0.356, 0.856, 0.702], ["O", "8f", 0.084, 0.163, 0.798]]}}, "values": {"formation_energy_eV_per_atom": -3.475, "energy_above_hull_meV_per_atom": 0, "band_gap_eV": 5.83, "gap_is_direct": false, "least_direct_gap_eV": 5.85, "density_g_per_cm3": 6.52, "volume_Å3_per_atom": 10.36, "magnetic_order_without_4f_moments": "none", "dimensions_of_bonding": 3, "is_polar": false, "nearest_neighbours_Å": {"Be–O": 1.56, "Si–O": 1.63, "Ho–O": 2.24}, "neighbours": {"Ho": "8 O at 2.24 to 2.61 Å", "Be": "4 O (1 at 1.56, 1 at 1.58 and 2 at 1.69 Å) [BeO₄ tetrahedron, angles 102 to 117°]", "Si": "4 O at 1.63 Å [SiO₄ tetrahedron]", "O1": "2 Be at 1.56 Å (129° apart) and 2 Ho at 2.24 Å", "O2": "1 Be at 1.58 Å and 3 Ho (1 at 2.29 and 2 at 2.38 Å)", "O3": "1 Si at 1.63 Å, 1 Be at 1.69 Å and 2 Ho at 2.33 and 2.61 Å"}, "shortest_distances_of_other_pairs_Å": {"Be–Be": 2.81, "Be–Si": 2.82, "Ho–Be": 2.99, "Ho–Ho": 3.25, "Ho–Si": 3.59}, "lowest_mixture_of_other_formulas": [{"formula": "Ho2SiO5", "space_group": "C2/c", "share_of_atoms": 0.667, "formation_energy_eV_per_atom": -3.698, "structure_is_by_analogy": true}, {"formula": "BeO", "space_group": "P6_3mc", "share_of_atoms": 0.333, "formation_energy_eV_per_atom": -2.978, "structure_is_from": "the Materials Project"}], "energy_above_that_mixture_meV_per_atom": -17}, "measured": ["Measured at an unlisted temperature: a = 7.288 Å and c = 4.754 Å (Müller and Müller-Buschbaum, Journal of Alloys and Compounds, 1993; COD 2002626). The relaxed volume is 1.5% smaller. In the measured cell, the relaxed fractional coordinates put every atom within 0.04 Å of its measured place.", "Measured: volume 10.52 Å³/atom (diffraction)."], "notes_on_the_results": {"notes": ["Through its 8 O, Ho shares a face with 1 Ho, edges with 4 Ho and 3 Be, and corners with 3 Be and 4 Si. Through its 4 O, Be shares edges with 3 Ho, and corners with 3 Ho, 1 Be (Be–O–Be 129°) and 2 Si. Through its 4 O, Si shares corners with 8 Ho and 4 Be.", "The formation energy is relative to hcp Ho (taken without spin, though weak 5d moments would lower that metal by about 20 meV per atom in r²SCAN with 4f frozen), hcp Be, diamond Si and O₂ molecules.", "The relaxed crystal is itself among the listed phases, one from the Materials Project, and the Materials Project or the COD lists a sample in its space group.", "No moments survive from a start with parallel spins.", "The band gap is indirect, from A to Γ. The least direct gap lies at Γ."]}, "run_times": {"relaxation_and_ground_state": ["The learned potential PET-OMat, first guess at the structure, which DFT may not use (24 atoms): 11 s on 4 vCPUs (AMD EPYC).", "Our DFT code, r²SCAN single point, 2 runs (24 atoms): 33 s (144 k-points) and 39 s (48 k-points, spin-polarised) on 4 vCPUs (AMD EPYC).", "Our DFT code, r²SCAN relaxation (24 atoms, 48 k-points, 5 steps): 34 s on 4 vCPUs (AMD EPYC).", "Our DFT code, r²SCAN single point with band energies (24 atoms, 48 k-points, bands at 33 k-points): 8 s on 16 vCPUs (AMD EPYC).", "Our DFT code, r²SCAN single point with band energies (24 atoms, 48 k-points, bands at 6 k-points): 23 s on 4 vCPUs (AMD EPYC).", "Together these used 11 vCPU-minutes."]}}